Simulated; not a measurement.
{"formula": "ZnHf(SO4)3", "space_group": "R3c", "property": "band gap", "method": {"name": "HSE06, without phonons or spin–orbit coupling, but for the values that name the coupling", "program": "dft"}, "notes": ["The change that spin–orbit coupling makes to the gap is from HSE06 made self-consistent with it.", "Coordinates of k are in the reciprocal axes of the conventional cell."], "structure": {"cell": {"a": 8.683, "c": 22.781}, "sites": [["Zn", "6a", 0, 0, 0.0016], ["Hf", "6a", 0, 0, 0.2086], ["S", "18b", 0.0095, 0.2933, 0.1023], ["O", "18b", 0.0334, 0.2084, 0.7596], ["O", "18b", 0.0443, 0.2155, 0.0513], ["O", "18b", 0.1573, 0.4615, 0.8216], ["O", "18b", 0.1545, 0.47, 0.1139]], "relaxed_in": "r²SCAN", "starting_structure": "a calculated one from the Materials Project"}, "values": {"band_gap_eV": 6.69, "gap_type": "indirect, but nearly direct", "valence_top_at": "Γ", "conduction_bottom_at": "zone-boundary point k = (0, 0.5, 1)", "least_direct_gap_eV": 6.71, "least_direct_gap_at": "Γ", "band_gap_with_spin_orbit_eV": 6.64, "gap_type_with_spin_orbit": "direct, or nearly so", "least_direct_gap_with_spin_orbit_eV": 6.64}, "ground_state": {"method": "r²SCAN", "program": "dft", "energy_above_hull_meV_per_atom": 0, "band_gap_eV": 5.38, "band_gap_with_spin_orbit_eV": 5.32, "magnetic_order": "none"}, "notes_on_the_results": {"on_the_method": {"known_error": "In our tests on 19 crystals other than halides to which it gave over 6 eV, HSE06 missed the measured gap, mostly an edge of absorption, by 0.65 eV on average, and was usually too narrow."}}, "run_times": {"this_property": ["HSE06 single point with band energies (34 atoms, 16 k-points, bands at 3 k-points): 77 s on 16 vCPUs (AMD EPYC).", "HSE06 single point (34 atoms, 2×2×2 k-mesh): 17 s on 16 vCPUs (AMD EPYC).", "HSE06+SOC single point (34 atoms, 2×2×2 k-mesh): 2.0 min on 16 vCPUs (AMD EPYC).", "Together these used 57 vCPU-minutes."]}}